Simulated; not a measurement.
{"formula": "La4SiO8", "space_group": "Pnma", "property": "point defect", "of": {"defect": "Mg on La's site", "site": ["La", "4c", 0.2185, 0.25, 0.0275]}, "method": {"name": "r²SCAN supercell at one k-point, searched from several starting structures in PBEsol, corrected for its size, and set against HSE06's band edges", "program": "VASP 6.6.1, with our DFT code for the band edges and the permittivity, and pydefect 0.10.1 for the correction", "known_error": "Twenty-four acceptors' levels were 0.26 eV from measured ones on average, and mostly too deep; formation energies were 0.5 eV off for Schottky and Frenkel pairs, nearly all in halides, and a like calculation of neutral oxygen vacancies was 0.8 eV off."}, "notes": ["This Mg has no valence electron left to give once the defect's charge is −1, so at +1 the further holes are on the host's atoms. Only the nearest neighbours are listed, so longer bonds may be left out.", "The remaining notes are on the crystal's structure and ground state.", "The gap in r²SCAN is typically 20 to 30% too narrow, by our tests."], "caution": "Some of these results are doubtful; see the notes after them.", "values": {"stable_charges": null, "transition_levels": null, "formation_energy_with_fermi_level_at_valence_band_top_eV": null, "formation_energy_with_fermi_level_in_mid_gap_eV": null}, "structure": {"cell": {"a": 18.127, "b": 7.642, "c": 5.795}, "sites": [["La", "4c", 0.0095, 0.25, 0.0124], ["La", "4c", 0.2185, 0.25, 0.0275], ["La", "8d", 0.1053, 0.0085, 0.514], ["Si", "4c", 0.3082, 0.25, 0.4927], ["O", "4c", 0.1166, 0.25, 0.2592], ["O", "4c", 0.1246, 0.25, 0.7688], ["O", "4c", 0.3386, 0.25, 0.7605], ["O", "4c", 0.3764, 0.25, 0.3014], ["O", "8d", 0.0043, 0.5148, 0.26], ["O", "8d", 0.2409, 0.5747, 0.9328]], "relaxed_in": "r²SCAN", "starting_structure": "a guess, made by putting other elements into another crystal's structure, and relaxing or resizing it with learned potentials"}, "ground_state": {"method": "r²SCAN", "program": "our DFT code", "energy_above_hull_meV_per_atom": 0, "magnetic_order": "none"}, "notes_on_the_results": {"notes": ["Charges from +3 to −1 were calculated, in a supercell of 104 atoms whose images lie 9.6 Å apart. There, at one mean-value k-point, away from Γ, VASP relaxed 16 defect structures with PBEsol, and then, with r²SCAN, the best at each charge that the defect held. A relaxation stops, often at its first step in the second functional, once it is predicted to gain under 4 meV more in the first or 8 meV in the second, and that gain is counted. One that runs out of steps may have up to 50 meV left. The size correction (after Kumagai and Oba) uses a static permittivity of 15.2 to 19.7 by axis. Of three sites it is on the one that is lowest at a charge of −1, by 0.19 and 0.77 eV in PBEsol. Its other charges were started only there, and on another site its levels may differ.", "The band edges are HSE06's, by our DFT code, 5.7 eV apart. Aligned by the mean electrostatic potential, HSE06's valence-band top lies 0.66 eV below r²SCAN's, and its conduction-band bottom 0.48 eV above r²SCAN's, whose gap is 4.56 eV with the supercell's settings. Unless it is said below, a deep level stays put while those edges move, so its depth changes by that edge's shift.", "The defect's levels aren't settled, since at a charge of +2 a run didn't finish or didn't settle.", "The study goes on without counting those runs of the defect, so none of the numbers below is settled. That leaves no calculated state at a charge of +2, though one there may be stable. It may lie far lower, so any formation energy below may be far too high, and any charge beyond those that were calculated is a guess. As the Fermi level rises through the gap, the defect's charge goes from +1 to 0, then −1. (+1/0) isn't settled: it comes out 0.79 eV above the valence-band top and 4.91 eV below the conduction-band bottom, but would move towards the trapped hole's level by as much as that one is too deep. The crossing (+1/−1) doesn't depend on that, and lies 0.93 eV above the valence-band top. (0/−1) lies 1.07 eV above the valence-band top and 4.63 eV below the conduction-band bottom: its hole traps itself on a single O (one with 3 La and 1 Mg neighbours). That comes from the closed shell's own orbital, counted from the band edge, which avoids the self-interaction that spreads such a carrier. This level moves with that edge, so HSE06's shift is no part of its depth. A missing state could only deepen the acceptor level.", "At a charge of −1, it has 4 O at 1.96 to 2.31 Å, where La had 5 O at 2.27 to 2.67 Å (of which 1 O is now 3.20 Å away), and lies 0.6 Å off the site. At a charge of +1, it has 5 O at 1.96 to 2.21 Å, where La had 5 O at 2.27 to 2.67 Å (of which 1 O is now 3.48 Å away), and lies 0.7 Å off the site, and one O atom has moved 0.9 Å towards the defect's site, and two O have formed a bond of 1.53 Å. At a charge of 0 the defect has the trapped hole. 70% of its orbital is on one O, with 10% on another O nearby. The first O's bond to Mg, of 2.05 Å, shortens by 0.04 Å, and its 3 bonds to La, of 2.37 to 2.44 Å, lengthen by between 0.21 and 0.25 Å. The O moves 0.27 Å relative to those neighbours.", "Formation energy, not settled: 0.77 eV with the Fermi level in mid-gap (1.75 eV at the valence-band top and −2.08 eV at the conduction-band bottom), under the conditions of growth that favour the defect most, with chemical potentials, counted from the elements at 0 K, of −4.85 eV for Mg and −7.57 eV for La, in equilibrium with O₂ gas at 1000 K and 1 bar, solid La₂SiO₅ from the Materials Project and solid MgO from the Materials Project. Where the energy is below zero, the defect would form until it had moved the Fermi level.", "At a charge of 0 the defect can capture an electron from the conduction-band bottom, which frees 4.63 eV. Its luminescence isn't settled, since its levels aren't, so these numbers are only for information. The atoms then move, by 3.5 amu^½ Å in mass-weighted distance, and give 1.43 eV to phonons, so the emission peaks at 3.20 eV. Of that relaxation, 0.28 eV is the correction for the cell's size, mostly for the ions' polarisation beyond it. The motion and its forces are only those within the cell. By the forces that set off that motion, the phonons' mean energy is 48 meV, and so the Huang–Rhys factor is 30. That makes the band 0.62 eV wide at half its height in the cold, and 0.72 eV at 300 K. The two states' parabolas cross 1.8 eV up, which is the classical barrier to capture without light. Any error in HSE06's gap passes into these energies.", "Much of the conduction-band bottom lies on La, whose 4f levels r²SCAN misplaces, so the defect's levels are less sure than usual."]}, "run_times": {"this_property": ["Our DFT code, r²SCAN single point (52 atoms, 12 k-points): 14 s on 4 vCPUs (AMD EPYC).", "Our DFT code, HSE06 single point with band energies (52 atoms, 8 k-points, bands at 2 k-points): 5.4 min on 32 vCPUs (AMD EPYC).", "Our DFT code, r²SCAN single point with band energies (52 atoms, 30 k-points, bands at 4 k-points): 11 s on 16 vCPUs (AMD EPYC).", "Our DFT code, r²SCAN DFPT Γ-point phonons, permittivity and Born charges with their ground state (52 atoms, 12 k-points, further k-points of its own for the field's response): 3.9 min on 16 vCPUs (Intel Xeon).", "pydefect, finite-size charge corrections, 25 runs: 2 to 5 s each on 4 vCPUs, summing to 73 s.", "Its runs, timed or not, include those on the perfect crystal, and any on an element, but not those behind its hull of competing phases."]}}